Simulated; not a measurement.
{"material": "amorphous SiO₂/largely crystalline HfO₂ with an oxide layer of 50% In and 50% La, at 10.9×10¹⁴ cations/cm²", "family": "thinner and thicker dipole layers between amorphous silica and largely crystalline hafnia", "design": {"dopant": "In", "codopant": "La", "share": 50, "cations": 12}, "added_cations_1e14_per_cm2": {"In": 5.44, "La": 5.44}, "method": "Learned potentials made this structure. NEP89 quenched the two films, and PET-MAD relaxed them, and then, with every mass set to 25 u, melted the middle of the stack at 5000 K, held it at 3200 K for 4.5 ps, cooled it to 1400 K in 9 ps and then to 100 K, and relaxed it. r²SCAN at 500 eV (PAW, Γ point, dipole correction) then relaxed it for up to 12 steps, towards 0.12 eV/Å. Atoms tagged 0 stayed where the potentials put them, and those tagged 2 moved as one body. The undoped stacks' and crystalline oxides' values were calculated beforehand in the DFT code, with the same PAW files. A threshold shift is the vacuum step of a blank, which is the same stack with a layer of HfO₂, less this stack's. The blank's layer has as many cations as this one. What HSE06 adds to the blank is taken from a blank with eight. No cell was tested for whether bonds still join the silica to the hafnia.", "check_against_measurements": "At this dose the method failed its check. With La, Al and Y, mean shifts from the blank were 0.37 V off, where predicting no shift gives 0.29, though the three came out in the measured order. From the stack with no layer, which wasn't the check's zero, they were 0.20 V off. The measured values were interpolated or scaled from other doses, and the other elements and quantities are unchecked at this one. No measured shift was compared for In. Measured with La alone, in other stacks: −55 mV for each 10¹⁴/cm² (Suarez-Segovia et al., IEEE Electron Device Letters), and −0.35 V from a cap of unknown dose (Sato et al., VLSI Symposium 2008).", "limits": "There is no silicon channel, gate metal or fixed charge, and the layer was put at the interface by hand. The potentials have no explicit long-range electrostatics. PET-MAD's energies favour large dipoles more than r²SCAN's do, so it probably exaggerates differences between layers. The slab's free faces can set its gap. The melt's height is fixed by an assumed volume for each oxide, which the added thickness mostly repeats.", "note": "This is one small glass. Its step scatters from glass to glass by 0.6 to 1.2 V, depending on the layer, so only the mean of many is a prediction. A state's shares are as the DFT code divides it among the atoms, and another division would give other shares.", "zero_of_the_shifts": "The blank only adds HfO₂ to HfO₂, which should shift nothing, yet its vacuum step lies 0.41 ± 0.05 V from that of the stack with no layer, for an unknown cause. So the zero of these shifts is unsure by about that much, and those from the blank were mostly more negative than the measured ones.", "threshold_shift_of_all_cells_V": {"mean": -0.712, "standard_error": 0.066, "cells": 126, "mean_from_the_stack_with_no_layer": -0.309}, "r2SCAN": {"vacuum_step_hafnia_less_silica_eV": -2.067, "slab_gap_eV": 3.241, "highest_filled_state_shares": {"O": 0.94, "Si": 0.0, "Hf": 0.01, "La": 0.03, "In": 0.02}, "lowest_empty_state_shares": {"O": 0.57, "Si": 0.01, "Hf": 0.1, "La": 0.06, "In": 0.27}, "threshold_shift_V": 0.263, "largest_force_left_eV_per_angstrom": 0.115, "dopants": {"In": {"effective_coordination_number": 4.77, "oxygen_bond_angstrom": 2.136, "share_of_its_oxygens_on_Si": 0.19, "share_of_its_oxygens_on_Hf": 0.62}, "La": {"effective_coordination_number": 4.94, "oxygen_bond_angstrom": 2.392, "share_of_its_oxygens_on_Si": 0.56, "share_of_its_oxygens_on_Hf": 0.26}}, "Si_O_Si_bridges": 42, "oxygens_on_one_Si": 12, "O_O_bonds": 0}, "structure_from_the_learned_potentials": {"cell_angstrom": [10.5, 10.5, 31.0], "elements": "O O Si O O O O O O Si Si O Si Si Si O O O Si O O O Si O O O Si Si O O Si O O O Si O Si O O Si O O O O O Si O Si O Si Si O O Si Si Si O O O O O Si O O O O Si Si O O O O Hf Hf O Hf O O Hf O Hf O O Hf Hf O Hf O Hf O O O O O O Hf O O O O O Hf O Hf O O Hf Hf O O Hf O O O O O O O O O Hf O O O O Hf O O Hf Hf Hf O O Hf O Hf Hf O O O O O Hf O La La O In O La O La O O O O In O In O O In O O La La O O O O O In O In", "tags": "100001000111110101000100000111101001000111011101100111001001000100101010111212121111222121222211111122111121212122212122121122121111222222221122111111111111111111111111111111", "positions_angstrom": [[6.045, 4.36, 12.851], [2.27, 1.735, 8.656], [4.449, 5.534, 6.458], [8.019, 7.15, 5.466], [8.524, 3.012, 6.69], [8.335, 1.78, 10.607], [5.318, 6.712, 5.717], [0.569, 9.319, 8.906], [6.514, 10.289, 7.956], [3.005, 0.788, 9.784], [3.177, 1.264, 16.237], [5.243, 6.766, 11.704], [9.85, 1.336, 14.277], [1.211, 1.784, 11.912], [6.81, 8.898, 8.773], [6.651, 0.222, 11.765], [5.598, 1.404, 6.093], [8.313, 9.038, 9.398], [6.651, 0.181, 6.358], [6.735, 7.722, 7.663], [9.37, 0.597, 8.109], [4.461, 1.108, 10.428], [8.494, 4.187, 7.803], [1.124, 5.967, 8.581], [9.398, 8.479, 7.156], [2.342, 7.92, 7.434], [1.857, 1.486, 7.068], [9.308, 3.112, 10.428], [5.676, 8.497, 9.821], [1.084, 5.196, 13.338], [8.223, 0.67, 11.815], [7.057, 4.287, 8.503], [5.121, 4.447, 10.407], [2.818, 5.676, 6.364], [5.484, 4.293, 8.848], [2.23, 2.92, 12.41], [4.62, 2.615, 6.591], [8.17, 0.663, 5.921], [8.886, 5.684, 7.386], [4.532, 7.944, 10.817], [3.825, 8.312, 14.767], [4.326, 9.31, 11.757], [1.88, 10.378, 6.836], [3.153, 7.282, 10.223], [8.864, 4.25, 11.466], [1.68, 6.426, 10.091], [4.791, 5.529, 8.053], [2.072, 4.533, 12.288], [0.592, 7.248, 10.891], [1.972, 9.331, 8.069], [1.638, 6.504, 7.115], [0.228, 2.466, 10.889], [9.483, 0.313, 15.465], [5.059, 5.159, 11.867], [9.27, 1.555, 6.786], [6.573, 7.714, 6.044], [4.603, 0.446, 16.472], [0.367, 1.914, 6.509], [4.869, 4.063, 5.858], [9.146, 9.882, 11.949], [4.868, 2.918, 8.192], [9.285, 6.987, 6.504], [3.149, 9.836, 9.061], [3.623, 4.998, 12.694], [9.59, 3.572, 8.831], [6.321, 9.27, 5.571], [5.054, 0.373, 11.788], [9.541, 9.507, 8.412], [2.041, 0.626, 11.122], [3.066, 2.214, 6.271], [1.941, 4.958, 10.743], [0.346, 6.641, 6.113], [4.869, 4.829, 21.286], [8.444, 4.765, 21.421], [10.233, 0.662, 21.961], [3.135, 0.89, 23.997], [6.629, 0.319, 21.629], [8.385, 9.982, 23.518], [4.676, 9.882, 21.261], [6.634, 7.577, 25.532], [4.671, 5.05, 17.416], [10.177, 3.676, 21.502], [5.003, 2.961, 20.68], [6.595, 1.629, 19.746], [10.134, 6.138, 24.008], [3.131, 4.764, 25.482], [8.388, 3.473, 25.105], [7.02, 2.424, 17.921], [4.886, 8.725, 25.102], [8.048, 8.275, 20.514], [1.386, 7.254, 23.716], [4.883, 2.009, 23.712], [4.885, 7.256, 23.714], [3.133, 10.014, 25.465], [8.349, 6.57, 14.319], [8.601, 10.026, 21.357], [4.678, 0.659, 19.717], [1.098, 8.101, 13.96], [8.618, 0.96, 20.005], [10.012, 6.207, 21.805], [10.133, 7.576, 25.531], [3.135, 6.137, 24.008], [10.455, 9.069, 20.474], [1.31, 5.035, 21.316], [3.17, 0.69, 21.889], [6.438, 8.324, 16.782], [6.634, 6.14, 24.006], [3.308, 2.196, 19.438], [10.139, 2.324, 25.525], [9.046, 4.864, 16.552], [8.385, 8.728, 25.103], [7.62, 3.382, 20.252], [8.39, 4.732, 23.526], [1.389, 2.008, 23.706], [1.38, 9.98, 23.518], [6.627, 5.675, 21.842], [6.637, 10.02, 25.474], [2.946, 8.714, 21.085], [4.89, 9.981, 23.519], [10.14, 4.766, 25.483], [1.492, 10.076, 21.392], [3.135, 2.32, 25.532], [9.948, 2.937, 18.228], [2.497, 9.014, 18.089], [4.88, 4.73, 23.526], [4.884, 3.473, 25.107], [8.922, 7.806, 18.021], [6.635, 4.767, 25.476], [6.899, 8.499, 18.748], [8.135, 4.08, 18.187], [9.818, 7.26, 19.789], [3.122, 5.735, 21.918], [8.383, 7.257, 23.714], [10.137, 0.889, 23.999], [6.635, 2.326, 25.528], [1.385, 8.724, 25.103], [6.635, 0.891, 24.0], [3.137, 7.574, 25.534], [10.134, 10.018, 25.474], [8.386, 2.008, 23.712], [1.219, 6.458, 19.8], [4.265, 3.247, 18.116], [1.388, 3.472, 25.104], [1.385, 4.728, 23.523], [8.297, 4.233, 13.746], [9.832, 7.755, 12.666], [5.24, 8.46, 19.868], [0.44, 3.809, 16.552], [6.778, 2.677, 15.038], [2.641, 6.276, 14.916], [0.629, 1.01, 13.246], [7.028, 0.818, 16.182], [2.116, 0.108, 15.721], [8.806, 5.515, 19.561], [3.248, 2.476, 15.224], [3.838, 6.891, 17.353], [4.22, 8.84, 16.677], [8.576, 1.551, 13.222], [10.359, 2.184, 20.156], [2.36, 1.624, 17.625], [10.096, 2.826, 14.884], [7.913, 6.739, 16.288], [1.973, 5.022, 16.703], [1.428, 0.841, 19.799], [2.561, 9.74, 13.573], [0.791, 10.302, 17.585], [6.674, 5.456, 17.625], [4.437, 5.676, 19.579], [2.066, 3.512, 20.318], [4.662, 4.926, 15.456], [6.919, 10.388, 18.533], [4.917, 3.142, 14.255], [4.558, 1.072, 13.14], [3.18, 7.395, 19.355]]}, "structure_after_r2SCAN": {"cell_angstrom": [10.5, 10.5, 31.0], "elements": "O O Si O O O O O O Si Si O Si Si Si O O O Si O O O Si O O O Si Si O O Si O O O Si O Si O O Si O O O O O Si O Si O Si Si O O Si Si Si O O O O O Si O O O O Si Si O O O O Hf Hf O Hf O O Hf O Hf O O Hf Hf O Hf O Hf O O O O O O Hf O O O O O Hf O Hf O O Hf Hf O O Hf O O O O O O O O O Hf O O O O Hf O O Hf Hf Hf O O Hf O Hf Hf O O O O O Hf O La La O In O La O La O O O O In O In O O In O O La La O O O O O In O In", "tags": "100001000111110101000100000111101001000111011101100111001001000100101010111212121111222121222211111122111121212122212122121122121111222222221122111111111111111111111111111111", "positions_angstrom": [[6.016, 4.345, 12.8], [2.27, 1.735, 8.656], [4.449, 5.534, 6.458], [8.019, 7.15, 5.466], [8.524, 3.012, 6.69], [8.338, 1.772, 10.576], [5.318, 6.712, 5.717], [0.569, 9.319, 8.906], [6.514, 10.289, 7.956], [3.019, 0.791, 9.766], [3.101, 1.285, 16.06], [5.304, 6.772, 11.678], [9.853, 1.321, 14.215], [1.23, 1.799, 11.87], [6.81, 8.898, 8.773], [6.648, 0.201, 11.732], [5.598, 1.404, 6.093], [8.314, 9.03, 9.396], [6.651, 0.181, 6.358], [6.735, 7.722, 7.663], [9.37, 0.597, 8.109], [4.47, 1.109, 10.411], [8.494, 4.187, 7.803], [1.124, 5.967, 8.581], [9.398, 8.479, 7.156], [2.342, 7.92, 7.434], [1.857, 1.486, 7.068], [9.301, 3.114, 10.415], [5.679, 8.501, 9.811], [1.058, 5.126, 13.299], [8.216, 0.657, 11.772], [7.057, 4.287, 8.503], [5.088, 4.446, 10.392], [2.818, 5.676, 6.364], [5.484, 4.293, 8.848], [2.288, 2.911, 12.334], [4.62, 2.615, 6.591], [8.17, 0.663, 5.921], [8.886, 5.684, 7.386], [4.55, 7.932, 10.802], [3.754, 8.294, 14.581], [4.323, 9.304, 11.721], [1.88, 10.378, 6.836], [3.185, 7.25, 10.215], [8.846, 4.257, 11.435], [1.703, 6.417, 10.076], [4.791, 5.529, 8.053], [2.07, 4.52, 12.239], [0.652, 7.278, 10.878], [1.972, 9.331, 8.069], [1.638, 6.504, 7.115], [0.226, 2.488, 10.882], [9.501, 0.272, 15.385], [5.045, 5.175, 11.839], [9.27, 1.555, 6.786], [6.573, 7.714, 6.044], [4.534, 0.489, 16.314], [0.367, 1.914, 6.509], [4.869, 4.063, 5.858], [9.141, 9.871, 11.907], [4.868, 2.918, 8.192], [9.285, 6.987, 6.504], [3.149, 9.836, 9.061], [3.592, 5.067, 12.625], [9.59, 3.572, 8.831], [6.321, 9.27, 5.571], [5.05, 0.359, 11.765], [9.541, 9.507, 8.412], [2.035, 0.621, 11.086], [3.066, 2.214, 6.271], [1.913, 4.934, 10.698], [0.346, 6.641, 6.113], [4.828, 4.853, 21.078], [8.383, 4.827, 21.183], [10.184, 0.686, 21.744], [3.082, 0.918, 23.769], [6.57, 0.35, 21.426], [8.332, 10.01, 23.29], [4.632, 9.915, 21.028], [6.58, 7.605, 25.303], [4.62, 5.037, 17.236], [10.098, 3.727, 21.286], [4.912, 2.974, 20.523], [6.527, 1.701, 19.538], [10.081, 6.166, 23.78], [3.078, 4.792, 25.254], [8.335, 3.501, 24.876], [7.016, 2.436, 17.734], [4.833, 8.753, 24.874], [8.013, 8.312, 20.293], [1.333, 7.282, 23.488], [4.83, 2.036, 23.483], [4.832, 7.284, 23.485], [3.08, 10.042, 25.237], [8.291, 6.559, 14.15], [8.542, 10.08, 21.121], [4.627, 0.682, 19.492], [0.954, 8.065, 13.934], [8.555, 1.07, 19.838], [9.966, 6.259, 21.585], [10.08, 7.604, 25.303], [3.082, 6.165, 23.78], [10.403, 9.128, 20.218], [1.258, 5.07, 21.087], [3.114, 0.718, 21.665], [6.431, 8.411, 16.574], [6.581, 6.168, 23.777], [3.246, 2.207, 19.24], [10.086, 2.351, 25.296], [9.029, 4.888, 16.347], [8.332, 8.756, 24.875], [7.49, 3.475, 20.05], [8.337, 4.76, 23.297], [1.336, 2.035, 23.478], [1.327, 10.007, 23.29], [6.572, 5.742, 21.634], [6.584, 10.048, 25.246], [2.898, 8.741, 20.864], [4.837, 10.008, 23.291], [10.086, 4.794, 25.254], [1.446, 10.09, 21.166], [3.082, 2.348, 25.303], [9.9, 2.999, 18.053], [2.459, 9.015, 17.869], [4.827, 4.758, 23.297], [4.831, 3.501, 24.878], [8.907, 7.857, 17.797], [6.582, 4.794, 25.248], [6.854, 8.515, 18.548], [8.102, 4.114, 17.971], [9.785, 7.303, 19.566], [3.07, 5.754, 21.7], [8.33, 7.284, 23.486], [10.084, 0.916, 23.77], [6.582, 2.354, 25.299], [1.332, 8.751, 24.874], [6.582, 0.919, 23.771], [3.084, 7.602, 25.306], [10.081, 10.046, 25.245], [8.333, 2.035, 23.483], [1.177, 6.494, 19.588], [4.287, 3.214, 17.948], [1.334, 3.5, 24.876], [1.332, 4.756, 23.295], [8.264, 4.192, 13.701], [9.723, 7.69, 12.555], [5.194, 8.48, 19.66], [0.471, 3.829, 16.421], [6.728, 2.66, 14.933], [2.556, 6.28, 14.846], [0.629, 1.025, 13.187], [6.973, 0.781, 16.015], [2.076, 0.113, 15.525], [8.762, 5.566, 19.331], [3.146, 2.522, 15.077], [3.88, 6.922, 17.154], [4.19, 8.874, 16.472], [8.563, 1.522, 13.186], [10.344, 2.226, 19.944], [2.268, 1.671, 17.429], [10.084, 2.8, 14.831], [7.885, 6.779, 16.115], [1.979, 5.061, 16.702], [1.389, 0.857, 19.594], [2.427, 9.645, 13.391], [0.71, 10.259, 17.361], [6.629, 5.48, 17.415], [4.364, 5.674, 19.38], [1.978, 3.528, 20.103], [4.592, 4.908, 15.299], [6.901, 10.399, 18.394], [4.86, 3.101, 14.141], [4.547, 1.05, 13.112], [3.138, 7.415, 19.13]]}, "run_times": ["melt and quench of 2 cells with the learned potential PET-MAD, 64 runs (174 atoms): 2,218 to 4,965 s each on 4 vCPUs (AMD EPYC, Intel Xeon).", "r²SCAN relaxation, 128 runs (174 atoms): 149 to 1,180 s each on 16 vCPUs (AMD EPYC, Intel Xeon).", "HSE06 single point, 4 runs (174 atoms): 470 to 795 s each on 16 vCPUs (AMD EPYC, Intel Xeon)."]}